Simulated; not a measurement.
{"formula": "KInAs2O7", "space_group": "P-1", "property": "elastic stiffness", "method": {"name": "r²SCAN, from the stresses under strains of about 1% with the atoms relaxed, at 0 K", "program": "dft", "known_error": "In our tests of r²SCAN on semiconductors and insulators without moments, the bulk modulus was typically 6% from the measured one (167 crystals), and the shear modulus 4%, mostly too high (57)."}, "notes": ["The constants are the independent ones, in Voigt's notation, with x along a and y in the plane of a and b.", "The first three moduli are a polycrystal's, as Hill's means of Reuss's and Voigt's bounds, and they give the sound speeds and the Debye temperature. The hydrostatic bulk modulus is a single crystal's, in the limit of zero pressure. The minimum conductivity is Cahill's estimate of what vibrations alone would carry in the same solid fully disordered, at high temperature, and isn't the crystal's.", "An elastically stable crystal can still have unstable vibrations.", "The remaining notes are on the crystal's structure and ground state.", "The gap in r²SCAN is typically 20 to 30% too narrow, by our tests."], "values": {"bulk_modulus_GPa": 38.5, "shear_modulus_GPa": 25.2, "young_modulus_GPa": 62.0, "poisson_ratio": 0.23, "elastically_stable": true, "elastic_constants_GPa": {"C11": 67.4, "C12": 23.4, "C13": 32.3, "C22": 82.9, "C23": 10.9, "C33": 68.2, "C44": 21.9, "C55": 40.0, "C66": 22.1, "C14": 3.7, "C15": -3.7, "C16": -1.0, "C24": 0.4, "C25": 0.2, "C26": -1.2, "C34": 5.1, "C35": 8.2, "C36": -5.8, "C45": -0.4, "C46": 0.7, "C56": 0.5}, "density_g_per_cm3": 4.13, "hydrostatic_bulk_modulus_GPa": 37.9, "bulk_modulus_bounds_GPa": [37.9, 39.1], "shear_modulus_bounds_GPa": [23.4, 26.9], "universal_anisotropy_index": 0.78, "bulk_over_shear_modulus": 1.53, "young_moduli_along_x_y_z_GPa": [46.4, 74.6, 48.3], "linear_compressibilities_along_x_y_z_per_TPa": [6.74, 8.81, 10.9], "longitudinal_sound_speed_km_per_s": 4.18, "transverse_sound_speed_km_per_s": 2.47, "mean_sound_speed_km_per_s": 2.74, "debye_temperature_K": 329, "minimum_lattice_thermal_conductivity_W_per_m_K": 0.83}, "structure": {"cell": {"a": 7.729, "b": 8.57, "c": 10.51, "alpha": 88.49, "beta": 89.78, "gamma": 73.97}, "sites": [["K", "2i", 0.1547, 0.457, 0.1759], ["K", "2i", 0.1819, 0.9399, 0.3234], ["In", "2i", 0.2338, 0.7391, 0.908], ["In", "2i", 0.2349, 0.2301, 0.6008], ["As", "2i", 0.1227, 0.6687, 0.6062], ["As", "2i", 0.1617, 0.1482, 0.927], ["As", "2i", 0.4396, 0.3262, 0.8533], ["As", "2i", 0.4513, 0.7943, 0.6348], ["O", "2i", 0.0116, 0.2913, 0.0057], ["O", "2i", 0.0118, 0.7817, 0.4841], ["O", "2i", 0.0674, 0.7803, 0.7373], ["O", "2i", 0.0941, 0.4844, 0.6229], ["O", "2i", 0.1097, 0.1664, 0.772], ["O", "2i", 0.1922, 0.9651, -0.0051], ["O", "2i", 0.2683, 0.4923, 0.8648], ["O", "2i", 0.3345, 0.2661, 0.4144], ["O", "2i", 0.3323, 0.97, 0.5688], ["O", "2i", 0.3522, 0.6473, 0.5755], ["O", "2i", 0.366, 0.6553, 0.0907], ["O", "2i", 0.3731, 0.1839, 0.9516], ["O", "2i", 0.4543, 0.7734, 0.7939], ["O", "2i", 0.4658, 0.2484, 0.7069]], "relaxed_in": "r²SCAN", "starting_structure": "a calculated one from the Materials Cloud three-dimensional crystals database, as copied in the data set Massive Atomic Diversity"}, "ground_state": {"method": "r²SCAN", "program": "dft", "energy_above_hull_meV_per_atom": 0, "magnetic_order": "none"}, "run_times": {"this_property": ["r²SCAN relaxation in a fixed cell for the elastic constants, 13 runs (44 atoms, 32 k-points): from 36 s (4 steps) to 1.8 min (6 steps) on 16 vCPUs (Intel Xeon), summing to 15 min."]}}